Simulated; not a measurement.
{"material": "amorphous HfO₂", "defect": "Pt in place of Hf", "method": "These results are calculated by density functional theory, in the hybrid HSE06 unless a key names another functional. The film is modelled by 6 periodic cells, with no surface, which were chosen from 12 for a low energy and a wide gap. First the learned potential PET-MAD-S 1.6 quenched them from the melt at about 70 K/ps, with springs to keep hot anions from pairing. r²SCAN then aged each by keeping whichever of over 100 local disturbances lowered it, and r²SCAN+rVV10 relaxed it to zero stress. Plain r²SCAN then relaxed its atoms once more. Each site is a random Hf atom of a cell. The film only relaxes about the defect, and isn't melted or annealed with it, so an impurity that was there during growth may be bonded otherwise. Our plane-wave PAW DFT code relaxed each charge at fixed volume and spin, first in r²SCAN (500 eV) from distorted starts and from the neighbouring charges' structures, and then in HSE06 (450 eV) from the best of those, at Γ. Spin–orbit coupling and zero-point motion are left out. Charged cells have Kumagai and Oba's correction, and vertical levels that of Gake et al., both in our own code, with the film's dielectric constants from perturbation theory in r²SCAN, at Γ in one to three of its cells.", "known_error": "In our tests, mostly on vacancies, H and main-group guests in oxides and nitrides, a site's thermodynamic level in HSE06 moved by 0.05 eV in VASP at the same structures (root mean square), by 0.2 in a cell four times as large, and by 0.2 with 60% more starts, which moved a mean of six sites by 0.1. Most hardly moved, and a few by 1 eV or more. Those starts moved HSE06's vertical levels by 0.4 eV, and formation energies in both HSE06 and r²SCAN by 0.2, apart from two sites in Si₃N₄. Where we compared them, HSE06's gaps of such cells lay from about 1.5 eV under measured ones (SiO₂ and AlN) to about 1 over (Nb₂O₅), so whether a level near an edge is in a real film's gap isn't settled.", "check_against_measurements": "In HSE06, eleven vertical levels in amorphous oxides were 0.9 eV from measured absorption, photoemission and detrapping energies (root mean square), which misses our bar of 0.6, though an absorption also has the attraction that these leave out. The error in a change was 1.2 eV, against 2.1 for predicting none. HSE06's thermodynamic levels in two silicate glasses failed against redox potentials in melts: under 80% of pairs were in order, and changes were worse than predicting none. A melt compensates each charge and these cells don't, and the errors follow the defect's charge, by about 1 eV for each unit.", "definitions": "A level is the Fermi level at which two relaxed charges are equal in energy, whatever barrier lies between them. A vertical level keeps the atoms of its first charge, and has no attraction between electron and hole. Each method's edges are its own highest filled and lowest empty levels of the same cell with nothing added. They can be tail states, and they and the film's own traps can lie on the miscoordinated atoms that a fast quench leaves. U is the level at which a charge gains an electron less that at which it loses one. It is given only at sites where every carrier is on or beside the defect, and the spin on the Pt changes in both steps with no bond between anions made or broken, so its mean needn't be the difference of the mean levels. A carrier counts as spread if under about half of it lies in a sphere of 15 atoms' volume. So small a cell can't hold a shallow, hydrogen-like state. A state with no unpaired electron is spin-restricted. Each method has its own state of each charge, which is the lowest that it found, except that one with a spread carrier has to be 0.7 eV lower to count, and one with a carrier trapped elsewhere 0.5 eV. Charges that weren't tried can be lower, as the film itself can trap further carriers. A bond is any contact within 0.45 Å of the covalent radii's sum that no third atom bridges at over 80°. Formation energies have the Fermi level at the method's own valence edge, and exchange atoms with fcc Pt and hcp Hf. They leave out what the glass itself gained, where undoing the defect shows a gain. If the Pt held all the change, its formal valence would be the charge plus 4. An atom's spin or share is that in its Voronoi cell.", "charges_tried": ["+1", "0", "−1", "−2", "−3", "−4"], "site": "2 of 6", "place_angstrom": [9.34, 3.9, 4.69], "bonds_of_the_Hf_that_was_there_in_r2scan": "O at 2.03, O at 2.05, O at 2.08, O at 2.12, O at 2.19, O at 2.24, O at 2.27 Å", "the_host_cells_atoms_by_number_of_bonds_in_r2scan": {"Hf": {"6": 9, "7": 20, "8": 6, "9": 1}, "O": {"2": 1, "3": 37, "4": 32, "5": 2}}, "structure_before_relaxing_made_from_the_r2scan_host": {"lattice_angstrom": [[10.716, 0.198, -0.135], [0.195, 10.856, 0.181], [-0.131, 0.181, 10.721]], "positions_angstrom": {"Hf1": [1.67, 3.96, 5.41], "Hf2": [6.84, 9.04, 3.73], "Hf3": [1.4, 0.49, 5.13], "Hf4": [10.37, 1.7, 2.47], "Hf5": [6.75, 5.89, 2.44], "Hf6": [5.94, 1.47, 8.75], "Hf7": [9.3, 11.17, 10.78], "Hf8": [10.06, 5.91, 7.61], "Hf9": [2.89, 4.46, 9.14], "Hf10": [5.9, 4.32, 7.35], "Hf11": [5.94, 4.17, 10.67], "Hf12": [2.96, 1.64, 7.52], "Hf13": [10.06, 9.2, 4.92], "Hf14": [5.26, 6.97, 9.06], "Hf15": [3.14, 9.58, 9.57], "Hf16": [7.66, 6.71, 5.67], "Hf17": [6.6, 9.41, 0.5], "Hf18": [2.44, 4.19, 1.81], "Hf19": [4.82, 9.37, 6.46], "Hf20": [9.97, 4.2, 0.06], "Hf21": [1.61, 8.99, 2.24], "Hf22": [10.19, 6.52, 2.88], "Hf23": [7.77, 9.19, 8.01], "Hf24": [6.88, 1.93, 2.2], "Hf25": [0.23, 10.12, 8.13], "Hf26": [4.4, 6.13, 4.87], "Hf27": [4.11, 7.13, 1.28], "Hf28": [2.0, 7.46, 6.84], "Hf29": [1.72, 1.21, 0.14], "Hf30": [8.98, 7.84, 10.76], "Hf31": [9.47, 2.66, 7.6], "Hf32": [4.57, 2.64, 4.63], "Hf33": [1.31, 6.86, 10.36], "Hf34": [4.22, 10.75, 2.73], "Hf35": [7.54, 0.67, 5.51], "O36": [5.91, 6.32, 6.53], "O37": [1.08, 9.46, 6.24], "O38": [8.3, 10.36, 4.19], "O39": [10.89, 7.74, 1.1], "O40": [1.42, 5.94, 8.25], "O41": [3.9, 3.96, 0.49], "O42": [8.36, 4.91, 6.44], "O43": [4.77, 8.72, 10.52], "O44": [1.63, 2.27, 1.87], "O45": [2.92, 12.92, 5.52], "O46": [9.86, 4.17, 8.78], "O47": [5.77, 6.01, 0.48], "O48": [3.08, 4.05, 3.8], "O49": [10.38, 2.18, 0.23], "O50": [2.34, 2.45, 9.4], "O51": [8.77, 2.79, 3.06], "O52": [10.02, 6.48, 9.68], "O53": [5.26, 10.09, 4.49], "O54": [4.22, 5.5, 7.98], "O55": [8.57, 6.46, 1.55], "O56": [6.48, 1.84, 4.32], "O57": [3.57, 8.38, 7.98], "O58": [6.67, 10.97, 7.29], "O59": [7.33, 10.84, 9.79], "O60": [0.13, 5.08, 4.43], "O61": [7.0, 8.8, 5.87], "O62": [0.42, 2.4, 4.34], "O63": [8.83, 2.14, 5.75], "O64": [1.35, 4.74, 10.56], "O65": [10.68, 10.97, 4.02], "O66": [6.36, 8.0, 1.96], "O67": [7.37, 2.75, 7.96], "O68": [8.59, 9.35, 1.06], "O69": [3.64, 8.67, 2.54], "O70": [2.53, 3.62, 7.25], "O71": [4.54, 1.8, 2.78], "O72": [8.55, 0.98, 1.52], "O73": [10.65, 4.05, 6.44], "O74": [2.51, 5.83, 5.66], "O75": [3.22, 0.0, 0.67], "O76": [6.55, 5.36, 8.98], "O77": [4.63, 5.95, 2.85], "O78": [8.79, 7.82, 4.11], "O79": [1.26, 8.44, 8.75], "O80": [4.18, 0.38, 8.78], "O81": [0.54, 10.55, 1.32], "O82": [3.32, 10.74, 6.54], "O83": [2.19, -0.24, 3.37], "O84": [8.21, 5.38, 3.88], "O85": [5.37, 4.34, 5.25], "O86": [2.31, 6.24, 1.68], "O87": [6.34, 3.89, 2.11], "O88": [6.27, 7.04, 4.18], "O89": [4.9, 2.24, 6.76], "O90": [5.87, 8.63, 8.04], "O91": [10.81, 4.87, 1.8], "O92": [6.27, 1.91, 0.17], "O93": [0.72, 1.14, 7.0], "O94": [8.09, 4.01, 0.23], "O95": [6.27, 10.57, 2.16], "O96": [10.72, 7.36, 6.23], "O97": [2.37, 8.43, 0.4], "O98": [3.75, 7.97, 5.53], "O99": [9.25, 10.14, 6.7], "O100": [8.51, 7.34, 7.49], "O101": [0.61, 8.02, 3.7], "O102": [9.55, 9.42, 9.36], "O103": [4.92, 3.32, 8.99], "O104": [7.22, 8.08, 9.89], "O105": [3.35, 6.57, 10.04], "O106": [1.63, 10.9, 9.43], "O107": [9.58, 1.03, 8.72], "Pt108": [9.34, 3.9, 4.69]}}, "gap_in_hse06_ev": 5.43, "gap_in_r2scan_ev": 4.33, "levels": [{"charges": "+1/0", "above_valence_edge_in_hse06_ev": 0.83, "below_conduction_edge_in_hse06_ev": 4.61, "above_valence_edge_in_r2scan_ev": 0.29, "notes_on_hse06": ["Here the spin changes on the atoms beside the Pt, and hardly on the Pt itself."]}, {"charges": "0/−1", "above_valence_edge_in_hse06_ev": 2.47, "below_conduction_edge_in_hse06_ev": 2.96, "above_valence_edge_in_r2scan_ev": 1.66}, {"charges": "−1/−2", "above_valence_edge_in_hse06_ev": 2.03, "below_conduction_edge_in_hse06_ev": 3.41, "above_valence_edge_in_r2scan_ev": 1.44}, {"charges": "−2/−3", "above_valence_edge_in_hse06_ev": 3.5, "below_conduction_edge_in_hse06_ev": 1.93, "above_valence_edge_in_r2scan_ev": 2.71}, {"charges": "−3/−4", "above_valence_edge_in_hse06_ev": 2.99, "below_conduction_edge_in_hse06_ev": 2.44, "above_valence_edge_in_r2scan_ev": 2.19}, {"charges": "0/−2", "above_valence_edge_in_hse06_ev": 2.25, "below_conduction_edge_in_hse06_ev": 3.18, "above_valence_edge_in_r2scan_ev": 1.55}, {"charges": "−2/−4", "above_valence_edge_in_hse06_ev": 3.24, "below_conduction_edge_in_hse06_ev": 2.19, "above_valence_edge_in_r2scan_ev": 2.45}], "vertical_levels": [{"from_charge": "+1", "to_charge": "0", "above_valence_edge_in_hse06_ev": 2.15, "below_conduction_edge_in_hse06_ev": 3.28}, {"from_charge": "0", "to_charge": "+1", "above_valence_edge_in_hse06_ev": -0.08, "below_conduction_edge_in_hse06_ev": 5.52, "notes_on_hse06": ["Here it lies within the valence band."]}, {"from_charge": "0", "to_charge": "−1", "above_valence_edge_in_hse06_ev": 4.32, "below_conduction_edge_in_hse06_ev": 1.11}, {"from_charge": "−1", "to_charge": "0", "above_valence_edge_in_hse06_ev": 0.17, "below_conduction_edge_in_hse06_ev": 5.26}, {"from_charge": "−1", "to_charge": "−2", "above_valence_edge_in_hse06_ev": 3.36, "below_conduction_edge_in_hse06_ev": 2.07}, {"from_charge": "−2", "to_charge": "−1", "above_valence_edge_in_hse06_ev": 1.07, "below_conduction_edge_in_hse06_ev": 4.36}, {"from_charge": "−3", "to_charge": "−2", "above_valence_edge_in_hse06_ev": 1.53, "below_conduction_edge_in_hse06_ev": 3.91}, {"from_charge": "−3", "to_charge": "−4", "above_valence_edge_in_hse06_ev": 4.43, "below_conduction_edge_in_hse06_ev": 1.0}, {"from_charge": "−4", "to_charge": "−3", "above_valence_edge_in_hse06_ev": 1.78, "below_conduction_edge_in_hse06_ev": 3.65}], "u_by_charge_in_hse06_ev": {"−1": -0.45, "−2": 1.47, "−3": -0.51}, "states_in_hse06": [{"charge": "+1", "unpaired_electrons": 1, "carriers": "on or beside the defect", "lowest_of_the_charges_tried_at_fermi_levels": "below 0.83 eV", "formation_energy_in_r2scan_ev": 10.35, "correction_included_in_hse06_ev": 0.0, "bonds_of_the_added_Pt": "O at 1.92, O at 1.93, O at 2.00, O at 2.02, O at 2.03, O at 2.07 Å", "atoms_with_most_spin": [{"atom": "O51", "spin": 0.49, "from_the_added_atom_angstrom": 1.9, "bonds": "Pt at 1.92, Hf at 2.11, Hf at 2.79 Å"}, {"atom": "O91", "spin": 0.3, "from_the_added_atom_angstrom": 3.2, "bonds": "Hf at 2.03, Hf at 2.11, Hf at 2.48 Å"}, {"atom": "Pt108", "spin": 0.13}], "unpaired_electrons_tried_in_either_method": [1, 3, 5], "starts": {"HSE06": 3, "r²SCAN": 16}, "largest_force_ev_per_angstrom": 0.025, "relaxed_positions_of_atoms_that_moved_over_0.15_angstrom": {"Hf4": [10.51, 1.58, 2.4], "Hf7": [9.21, 11.31, 10.72], "Hf24": [6.64, 1.8, 2.08], "Hf31": [9.25, 2.9, 7.48], "O42": [8.23, 5.0, 6.89], "O46": [10.09, 4.15, 8.73], "O51": [9.38, 3.34, 2.62], "O60": [0.36, 4.96, 4.16], "O62": [0.54, 2.31, 4.37], "O63": [8.83, 2.31, 5.53], "O72": [8.55, 1.15, 1.67], "O73": [10.54, 4.21, 6.27], "O84": [8.48, 5.37, 4.13], "O91": [10.8, 5.03, 1.65], "O94": [8.12, 4.03, 0.05], "O100": [8.58, 7.49, 7.5], "O107": [9.48, 1.18, 8.59], "Pt108": [9.76, 3.82, 4.45]}}, {"charge": "0", "unpaired_electrons": 0, "carriers": "on or beside the defect", "lowest_of_the_charges_tried_at_fermi_levels": "above 0.83 eV and below 2.25 eV", "formation_energy_in_r2scan_ev": 10.64, "bonds_of_the_added_Pt": "O at 1.98, O at 1.98, O at 2.02, O at 2.04, O at 2.05, O at 2.06 Å", "unpaired_electrons_tried_in_either_method": [0, 2, 4], "starts": {"HSE06": 2, "r²SCAN": 13}, "largest_force_ev_per_angstrom": 0.016, "relaxed_positions_of_atoms_that_moved_over_0.15_angstrom": {"Hf31": [9.17, 2.92, 7.52], "O36": [5.88, 6.43, 6.62], "O42": [8.18, 4.97, 6.91], "O46": [10.08, 4.16, 8.73], "O47": [5.81, 5.99, 0.63], "O51": [8.94, 2.88, 2.88], "O60": [0.25, 4.95, 4.21], "O63": [8.78, 2.23, 5.62], "O67": [7.24, 2.81, 8.02], "O73": [10.5, 4.23, 6.29], "O76": [6.41, 5.43, 9.06], "O84": [8.3, 5.28, 4.17], "O90": [5.86, 8.77, 8.08], "O91": [10.79, 4.99, 1.65], "O93": [0.89, 1.07, 6.99], "O107": [9.46, 1.17, 8.55], "Pt108": [9.63, 3.75, 4.51]}}, {"charge": "−1", "unpaired_electrons": 1, "carriers": "on or beside the defect", "formation_energy_in_r2scan_ev": 12.3, "correction_included_in_hse06_ev": 0.17, "bonds_of_the_added_Pt": "O at 1.96, O at 1.97, O at 2.01, O at 2.08, O at 2.37 Å", "atoms_with_most_spin": [{"atom": "Pt108", "spin": 0.65}, {"atom": "O73", "spin": 0.23, "from_the_added_atom_angstrom": 2.4, "bonds": "Hf at 2.11, Hf at 2.19, Hf at 2.22, Pt at 2.37 Å"}], "other_minima": [{"uncorrected_energy_over_this_in_hse06_ev": 0.21, "unpaired_electrons": 1}], "unpaired_electrons_tried_in_either_method": [1, 3], "starts": {"HSE06": 2, "r²SCAN": 12}, "largest_force_ev_per_angstrom": 0.024, "relaxed_positions_of_atoms_that_moved_over_0.15_angstrom": {"O42": [8.12, 4.93, 6.53], "O60": [0.56, 5.21, 4.25], "O62": [0.63, 2.27, 4.29], "O63": [8.85, 1.99, 5.72], "O70": [2.36, 3.57, 7.29], "O73": [10.46, 4.16, 6.29], "O84": [8.34, 5.5, 3.95], "Pt108": [8.61, 3.79, 4.86]}}, {"charge": "−2", "unpaired_electrons": 0, "carriers": "on or beside the defect", "lowest_of_the_charges_tried_at_fermi_levels": "above 2.25 eV and below 3.24 eV", "formation_energy_in_r2scan_ev": 13.74, "correction_included_in_hse06_ev": 0.52, "bonds_of_the_added_Pt": "O at 1.97, O at 1.98, O at 2.03, O at 2.08 Å", "unpaired_electrons_tried_in_either_method": [0, 2], "starts": {"HSE06": 1, "r²SCAN": 15}, "largest_force_ev_per_angstrom": 0.025, "relaxed_positions_of_atoms_that_moved_over_0.15_angstrom": {"Hf31": [9.58, 2.7, 7.45], "O46": [9.7, 4.17, 8.78], "O60": [0.48, 5.22, 4.34], "O62": [0.6, 2.29, 4.31], "O73": [10.74, 4.2, 6.58], "O84": [8.31, 5.5, 3.88], "Pt108": [8.49, 3.77, 4.8]}}, {"charge": "−3", "unpaired_electrons": 1, "carriers": "on or beside the defect", "formation_energy_in_r2scan_ev": 16.45, "correction_included_in_hse06_ev": 0.61, "bonds_of_the_added_Pt": "O at 2.05, O at 2.05, O at 2.36, Hf at 3.12 Å", "atoms_with_most_spin": [{"atom": "Pt108", "spin": 0.71}, {"atom": "O56", "spin": 0.12, "from_the_added_atom_angstrom": 2.4, "bonds": "Hf at 2.05, Hf at 2.11, Hf at 2.23, Pt at 2.36 Å"}], "other_minima": [{"uncorrected_energy_over_this_in_hse06_ev": 0.12, "unpaired_electrons": 1}], "unpaired_electrons_tried_in_either_method": [1, 3], "starts": {"HSE06": 2, "r²SCAN": 15}, "largest_force_ev_per_angstrom": 0.028, "relaxed_positions_of_atoms_that_moved_over_0.15_angstrom": {"Hf2": [6.99, 8.69, 3.69], "Hf3": [1.51, 0.36, 5.08], "Hf4": [10.51, 2.15, 2.41], "Hf5": [6.75, 5.74, 2.25], "Hf6": [5.88, 1.37, 8.5], "Hf7": [8.87, 11.91, 10.81], "Hf9": [2.72, 4.54, 9.23], "Hf12": [2.79, 1.63, 7.59], "Hf13": [10.18, 8.93, 4.96], "Hf16": [7.54, 6.49, 5.74], "Hf18": [2.68, 4.44, 2.0], "Hf20": [9.9, 4.55, 0.16], "Hf21": [1.29, 9.25, 2.39], "Hf22": [10.12, 6.03, 3.24], "Hf24": [6.67, 1.86, 2.22], "Hf25": [0.16, 10.23, 8.21], "Hf26": [4.34, 5.95, 4.83], "Hf27": [3.99, 7.39, 1.34], "Hf29": [1.8, 1.26, 0.27], "Hf30": [9.09, 8.1, 10.99], "Hf31": [9.24, 2.92, 7.36], "Hf32": [4.61, 2.53, 4.73], "Hf33": [1.26, 7.08, 10.45], "Hf34": [4.36, 10.49, 2.7], "Hf35": [7.6, 0.32, 5.34], "O36": [5.73, 6.27, 6.53], "O38": [8.46, 10.01, 4.06], "O39": [11.02, 8.55, 0.71], "O42": [8.12, 4.87, 6.77], "O44": [1.77, 2.59, 1.79], "O46": [9.69, 4.26, 8.85], "O47": [5.67, 6.19, 0.51], "O48": [3.38, 4.01, 3.97], "O49": [10.19, 2.45, 0.19], "O51": [10.09, 4.06, 2.16], "O52": [9.98, 6.72, 9.65], "O53": [5.58, 10.11, 4.43], "O54": [4.21, 5.41, 8.2], "O55": [7.71, 7.69, 1.84], "O56": [6.69, 1.86, 4.33], "O58": [6.64, 10.85, 7.13], "O59": [7.13, 10.83, 9.69], "O60": [1.08, 4.95, 3.79], "O61": [6.96, 8.61, 5.78], "O62": [0.58, 2.16, 4.38], "O63": [8.97, 1.69, 5.7], "O64": [1.19, 4.89, 10.76], "O65": [11.0, 10.47, 3.92], "O66": [5.5, 8.69, 2.17], "O67": [7.28, 2.71, 7.78], "O68": [8.67, 9.86, 0.88], "O69": [3.18, 8.69, 2.81], "O71": [4.64, 1.64, 2.92], "O72": [8.62, 1.4, 2.02], "O73": [10.59, 4.31, 6.38], "O74": [2.58, 5.73, 5.82], "O75": [3.33, 0.11, 0.68], "O77": [4.47, 5.89, 2.74], "O78": [8.83, 7.46, 4.39], "O81": [0.58, 11.03, 1.48], "O82": [3.45, 10.69, 6.46], "O83": [2.42, 0.1, 3.35], "O84": [8.21, 5.17, 3.71], "O85": [5.5, 4.25, 5.3], "O86": [2.21, 6.37, 1.64], "O87": [6.14, 3.8, 2.03], "O88": [6.27, 6.8, 4.05], "O91": [10.02, 6.35, 1.34], "O92": [7.1, 2.16, 0.03], "O94": [7.92, 4.89, 0.64], "O95": [6.27, 10.95, 1.7], "O96": [10.84, 7.23, 6.17], "O97": [2.53, 8.61, 0.46], "O101": [0.38, 7.77, 3.53], "O102": [9.5, 9.44, 9.19], "O103": [5.07, 3.18, 9.1], "O105": [3.27, 6.72, 10.07], "O107": [9.46, 1.25, 8.65], "Pt108": [8.53, 3.31, 4.53]}}, {"charge": "−4", "unpaired_electrons": 0, "carriers": "on or beside the defect", "lowest_of_the_charges_tried_at_fermi_levels": "above 3.24 eV", "formation_energy_in_r2scan_ev": 18.64, "correction_included_in_hse06_ev": 1.05, "bonds_of_the_added_Pt": "O at 2.01, O at 2.07, Hf at 2.90, Hf at 3.01 Å", "other_minima": [{"uncorrected_energy_over_this_in_hse06_ev": 0.07, "unpaired_electrons": 0}], "unpaired_electrons_tried_in_either_method": [0, 2], "starts": {"HSE06": 2, "r²SCAN": 14}, "largest_force_ev_per_angstrom": 0.019, "relaxed_positions_of_atoms_that_moved_over_0.15_angstrom": {"Hf1": [1.58, 3.82, 5.42], "Hf2": [6.96, 8.69, 3.69], "Hf3": [1.5, 0.33, 5.09], "Hf4": [10.44, 2.19, 2.43], "Hf5": [6.74, 5.74, 2.22], "Hf6": [5.91, 1.42, 8.54], "Hf7": [8.85, 11.9, 10.73], "Hf9": [2.72, 4.52, 9.25], "Hf10": [5.71, 4.29, 7.36], "Hf12": [2.8, 1.63, 7.61], "Hf13": [10.19, 8.87, 4.98], "Hf16": [7.53, 6.58, 5.82], "Hf18": [2.67, 4.41, 1.99], "Hf19": [4.88, 9.26, 6.37], "Hf20": [9.9, 4.55, 0.1], "Hf21": [1.29, 9.23, 2.42], "Hf22": [10.11, 5.99, 3.21], "Hf24": [6.72, 1.89, 2.48], "Hf26": [4.33, 5.92, 4.8], "Hf27": [3.98, 7.37, 1.34], "Hf30": [9.09, 8.12, 10.99], "Hf31": [9.2, 2.97, 7.28], "Hf32": [4.54, 2.47, 4.75], "Hf33": [1.26, 7.07, 10.45], "Hf34": [4.35, 10.5, 2.67], "Hf35": [7.66, 0.31, 5.4], "O36": [5.7, 6.23, 6.48], "O37": [1.13, 9.33, 6.33], "O38": [8.45, 10.01, 4.06], "O39": [11.02, 8.55, 0.72], "O42": [8.27, 4.95, 6.66], "O44": [1.77, 2.58, 1.8], "O46": [9.64, 4.26, 8.82], "O47": [5.67, 6.17, 0.47], "O48": [3.36, 3.99, 3.95], "O49": [10.25, 2.4, 0.12], "O51": [10.2, 4.09, 2.05], "O52": [9.98, 6.73, 9.63], "O53": [5.46, 9.96, 4.41], "O54": [4.14, 5.49, 8.16], "O55": [7.7, 7.7, 1.84], "O56": [6.44, 1.59, 4.48], "O58": [6.68, 10.87, 7.17], "O59": [7.1, 10.77, 9.67], "O60": [1.06, 4.93, 3.8], "O61": [6.97, 8.66, 5.79], "O62": [0.62, 2.1, 4.35], "O63": [8.97, 1.75, 5.61], "O64": [1.2, 4.89, 10.73], "O65": [11.0, 10.42, 3.95], "O66": [5.49, 8.69, 2.14], "O67": [7.2, 2.81, 7.64], "O68": [8.66, 9.87, 0.87], "O69": [3.17, 8.65, 2.81], "O71": [4.59, 1.66, 2.89], "O72": [8.58, 1.45, 1.84], "O73": [10.66, 4.26, 6.44], "O74": [2.58, 5.71, 5.79], "O77": [4.51, 5.87, 2.72], "O78": [8.83, 7.4, 4.41], "O81": [0.58, 11.02, 1.56], "O82": [3.47, 10.69, 6.47], "O83": [2.44, 0.06, 3.37], "O84": [8.22, 5.11, 3.47], "O85": [5.44, 4.2, 5.27], "O87": [6.17, 3.73, 1.97], "O88": [6.29, 6.79, 4.05], "O90": [5.93, 8.49, 7.97], "O91": [10.0, 6.35, 1.3], "O92": [7.1, 2.12, -0.32], "O93": [0.87, 1.04, 6.99], "O94": [7.92, 4.85, 0.56], "O95": [6.34, 10.98, 1.79], "O96": [10.86, 7.21, 6.18], "O97": [2.53, 8.59, 0.47], "O101": [0.36, 7.74, 3.52], "O102": [9.49, 9.5, 9.23], "O105": [3.26, 6.72, 10.09], "O107": [9.39, 1.28, 8.54], "Pt108": [8.59, 3.34, 4.34]}}]}